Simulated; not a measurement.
{"formula": "Ba2ZnO2F2", "space_group": "I4/mmm", "property": "orbital make-up of the electronic states", "method": {"name": "r²SCAN, with Löwdin's projections of the states", "program": "our DFT code", "known_error": "In our tests on 61 crystals, our DFT code and VASP agreed within 0.05 eV on a centre and 1 point on a share nine times in ten, but another choice of orbitals often changes a share by 10 to 60% of itself, and typically moves a centre by 0.1 eV, or by 0.3 for an early metal's d and 0.7 for a metal's p."}, "notes": ["Our DFT code projects the states on free atoms' orbitals, made orthogonal by Löwdin's method, and our own script averages over energy, so counts and shares are approximate.", "A shell's centre is the mean energy of the middle 80% of its filled states, over all its element's atoms, and its marks are the means around their 10% and 90% points. Its count includes its share of the bonds, so a formally empty shell has one too.", "What a shell has below the lowest energy that is counted, as in the 2s bands of N, O and F, is left out, so its count can be short.", "In our tests against measurement (in arXiv:1505.05245 and arXiv:2007.11150), r²SCAN put the d states of Zn and Cd 1.6 to 3.2 eV too high.", "Energies are from the valence-band top, and states are counted down to −12 eV, or −17 for Ba 5p and Zn 3d. A shell may have gaps between its marks, so its centre is a mean and needn't be a level. Weight in a distant band can pull a mark far out, and the centre too.", "The shares of the highest filled and the lowest empty state are means over any states that are degenerate with them. Those within 0.3 eV can differ, since a flatter band nearby can outweigh that state.", "The empty d shell of Ba is projected on for the shares, and not for the counts.", "The d shell of Ba is wide enough to take in part of the neighbours' states, so its weight in the filled states can be too high.", "These states are calculated without spin–orbit coupling, which would split Ba 5p.", "The remaining notes are on the crystal's structure and ground state.", "The gap of an oxide of Zn, Cd, In or tetravalent Sn in r²SCAN is often half the real one."], "caution": "Some of these results are doubtful; see the notes after them.", "structure": {"cell": {"a": 4.046, "c": 14.025}, "sites": [["Ba", "4e", 0, 0, 0.3725], ["Zn", "2a", 0, 0, 0], ["O", "4c", 0, 0.5, 0], ["F", "4e", 0, 0, 0.1774]], "relaxed_in": "r²SCAN", "starting_structure": "a calculated one from the Alexandria database"}, "values": {"filled_shells": {"Ba 5p": {"electrons_per_atom": 5.9, "centre_eV": -12.69, "lower_mark_eV": -13.1, "upper_mark_eV": -11.8}, "Zn 3d": {"electrons_per_atom": 9.9, "centre_eV": -6.21, "lower_mark_eV": -6.9, "upper_mark_eV": -4.3}, "O 2p": {"electrons_per_atom": 5.3, "centre_eV": -2.94, "lower_mark_eV": -5.9, "upper_mark_eV": -1.8}, "F 2p": {"electrons_per_atom": 5.7, "centre_eV": -5.64, "lower_mark_eV": -6.3, "upper_mark_eV": -5.1}}, "shares_within_0.3_eV_of_the_valence_band_top_percent": {"O 2p": 77, "Zn 3d": 21, "the rest": 2}, "shares_within_0.3_eV_of_the_conduction_band_bottom_percent": {"Ba 5d": 23, "F 2p": 3, "O 2p": 1, "Zn 3d": 1, "the rest": 71}, "shares_of_the_highest_filled_state_percent": {"O 2p": 78, "Zn 3d": 21, "the rest": 1}, "shares_of_the_lowest_empty_state_percent": {"Ba 5d": 6, "F 2p": 2, "the rest": 91}}, "ground_state": {"method": "r²SCAN", "program": "our DFT code", "energy_above_hull_meV_per_atom": 66, "magnetic_order": "none"}, "notes_on_the_results": {"notes": ["The highest energy at which Ba 5p holds most of the states is −12.31 eV, and the next band begins 4.70 eV above that.", "The rest of the states lies in shells that aren't named, such as most elements' outer s, or in no orbital, as between the atoms. At the conduction-band bottom it is so large that the named shells are a poor description. Most metals' empty p shells aren't projected on, so their neighbours' counts and shares take in part of that weight."]}, "run_times": {"this_property": ["Our DFT code, r²SCAN single point with density of states, 2 runs (7 atoms, 7×7×7 k-mesh, 14×14×14 k-mesh for the density of states): 9 s each on 16 vCPUs (AMD EPYC).", "Of these, the runs added for the analysis of the shells (methods run: r²SCAN) used 2.4 vCPU-minutes.", "Of these, the runs added for the analysis of the band edges (methods run: r²SCAN) used 2.4 vCPU-minutes.", "A calculation may also rest on runs that weren't added for it."]}}